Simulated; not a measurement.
{"formula": "Ta4InC3", "space_group": "P6_3/mmc", "property": "plasma frequency and Fermi velocity", "method": {"name": "r²SCAN", "program": "The DFT code and BoltzTraP2 26.3.1", "known_error": "In our tests on 28 metals, its plasma frequencies missed the measured ones by 13% in the median and were mostly too high, most of all in the magnets Fe and FeSn, at 1.7 and 2.6 times the measured."}, "notes": ["BoltzTraP2 interpolated the bands from 644 irreducible k-points. The sums over the Fermi surface are at 300 K, without spin–orbit coupling. The plasma frequency is Drude's, unscreened. All electrons are taken to have one mean free path λ, which isn't calculated. Correlations that make electrons heavier are left out."], "structure": {"cell": {"a": 3.146, "c": 24.853}, "sites": [["Ta", "4e", 0, 0, 0.152], ["Ta", "4f", "1/3", "2/3", 0.0536], ["In", "2c", "1/3", "2/3", 0.25], ["C", "2a", 0, 0, 0], ["C", "4f", "1/3", "2/3", 0.6047]], "relaxed_in": "r²SCAN", "starting_structure": "a calculated one from the Open Quantum Materials Database"}, "values": {"plasma_frequency_eV": 3.39, "rms_fermi_velocity_1e5_m_per_s": 4.14, "resistivity_times_mean_free_path_1e-16_ohm_m2": 19.8, "lowest_plasma_frequency_eV": 2.5, "highest_plasma_frequency_eV": 3.76, "resistivity_times_mean_free_path_along_best_axis_1e-16_ohm_m2": 16.3, "resistivity_times_mean_free_path_along_worst_axis_1e-16_ohm_m2": 34.5}, "ground_state": {"method": "r²SCAN", "program": "dft", "energy_above_hull_meV_per_atom": 12, "magnetic_order": "none"}, "notes_on_the_results": {"notes": ["The plasma frequency is 3.76 eV in the ab plane and 2.50 along c, with a root mean square of 3.39. On their own k-mesh, these sums have 0.34 states per eV and atom at the Fermi level.", "The resistivity times λ is 16.3 × 10⁻¹⁶ Ω m² in the ab plane and 34.5 along c, with a harmonic mean of 19.8."]}, "run_times": {"this_property": ["r²SCAN single point with band energies, 7 runs (16 atoms, 294 k-points): from 9 s (bands at 54 k-points) to 29 s (bands at 644 k-points) on 16 vCPUs (AMD EPYC), summing to 2.4 min.", "BoltzTraP2, band interpolation and Boltzmann transport, 4 runs (16 atoms, 6 bands): from 4 s (54 irreducible k-points) to 7 s (644 irreducible k-points) on 4 vCPUs (Intel Xeon), summing to 20 s.", "Together these used 40 vCPU-minutes."]}}